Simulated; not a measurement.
{"formula": "CaAg2SnF8", "space_group": "P2/m", "property": "refractive index and optical absorption", "method": {"name": "r²SCAN by independent particles, moved to HSE06's gap, without excitons, local fields, phonons or spin–orbit coupling", "program": "dft", "known_error": "In our tests on 54 crystals with direct gaps over 1.2 eV, it missed the refractive index measured below the gap by 3% on average, while Abbe numbers were about a quarter too high, and absorption near the edge was often only half the measured."}, "notes": ["The onsets share the error of HSE06's gap. In our tests on 80 compounds of Cu or Ag, HSE06 missed the measured gap by 0.35 eV on average, and was usually too narrow.", "The remaining notes are on the crystal's structure and ground state.", "r²SCAN puts Cu's and Ag's filled d levels too high, so such a compound's gap is typically 1 to 2 eV too narrow, and can close."], "caution": "The crystal's structure or ground state is in some doubt; see the notes after the results.", "structure": {"cell": {"a": 4.16, "b": 7.267, "c": 5.762, "beta": 96.02}, "sites": [["Ag", "2i", 0, 0.2436, 0], ["Ca", "1g", 0.5, 0, 0.5], ["Sn", "1h", 0.5, 0.5, 0.5], ["F", "2m", 0.0295, 0, 0.2724], ["F", "2n", 0.0888, 0.5, 0.2952], ["F", "4o", 0.4119, 0.2863, 0.7035]], "relaxed_in": "r²SCAN", "starting_structure": "a calculated one from the Alexandria database"}, "values": {"refractive_index_at_long_wavelengths": 1.56, "electronic_permittivity": 2.44, "refractive_index_at_589_nm": 1.58, "refractive_index_at_589_nm_by_polarisation": {"at 33° from a": 1.57, "along b": 1.58, "at 39° from c": 1.59}, "birefringence_at_long_wavelengths": 0.02, "birefringence_at_589_nm": 0.02, "abbe_number": 47, "onset_of_direct_absorption_at_1_per_μm_eV": 3.99, "onset_above_band_gap_eV": 0.76, "onset_of_direct_absorption_at_10_per_μm_eV": 7.03, "direct_absorption_at_589_nm_per_μm": 0, "efficiency_of_an_ideal_solar_cell_0.5_μm_thick_by_direct_absorption_percent": 0.5}, "ground_state": {"method": "r²SCAN", "program": "dft", "energy_above_hull_meV_per_atom": 77, "magnetic_order": "none"}, "notes_on_the_results": {"notes": ["Every transition is moved up by 1.47 eV, which makes the least direct gap 3.23 eV, as in HSE06. That is also its band gap.", "The transition across r²SCAN's least direct gap, at Γ, is forbidden or nearly so: its Kane energy 2|p|²/m is under 0.01 eV. No transition at that point up to 3.0 eV higher has a mean Kane energy of 1 eV.", "Direct absorption that is under 1 per μm, but can still matter in a thick piece, begins at the least direct gap of 3.23 eV.", "Some polarisation reaches 1 per μm at 3.78 eV, and at 4.28 eV all of them do, a spread of 0.50 eV. The first polarisation lies at 18° from c and the last perpendicular to the bc plane, 73° apart.", "The remaining notes are on the crystal's structure and ground state.", "The crystal's relaxation moved far from the starting structure."]}, "run_times": {"this_property": ["HSE06 single point with band energies (12 atoms, 48 k-points, bands at 4 k-points): 18 s on 16 vCPUs (AMD EPYC).", "r²SCAN single point with independent-particle optics (12 atoms, 108 k-points, 102 bands, k·p interpolation between the k-points): 56 s on 4 vCPUs (AMD EPYC).", "r²SCAN single point with independent-particle optics (12 atoms, 108 k-points, 1 k-point for the optics, 23 empty bands): 17 s on 4 vCPUs (AMD EPYC).", "Together these used 9.7 vCPU-minutes."]}}